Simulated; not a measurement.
{"formula": "V4Cr3", "space_group": "R-3m", "property": "optical response and colour of a metal", "method": {"name": "r²SCAN", "program": "dft", "known_error": "In our tests on 21 metals, its reflectance near 633 nm missed the measured one by 4 percentage points in the median, but by 19 to 28 in copper, TiN and AuAl₂, and in an earlier test by 38 in VN."}, "notes": ["The spectrum is that of independent particles, without local fields or spin–orbit coupling. The free electrons' damping isn't calculated, but taken as 0.1 eV. The transitions between bands are smeared by 0.1 eV, and their lifetimes, which would smooth peaks and dips, are left out.", "A reflectance is a flat surface's at normal incidence, and the colour is that of its mirror reflection in daylight. They and ε are means over polarisations. The film is free-standing and has that mean ε, and the sunlight is AM1.5G. The sphere is far smaller than the wavelength, and a value for a range is a mean over photon energy. The dip is the lowest clear local minimum from 390 to 750 nm, and its place is only rough.", "These are the figures of the magnetic order that is given, and can change much with that order. The plasma energy and colour can be far off if the moments are false.", "The lowest plasmon is taken as the first energy at which ε₁ rises through zero with an ε₂ under 2, or under 5 if that zero is sharp. The strongest peak of energy loss can lie far higher. Over 8 eV ε₁ often grazes zero, so the plasmon can be many eV wide, and another zero could have counted. Its energy hasn't been tested against measurement.", "The remaining notes are on the crystal's structure and ground state.", "r²SCAN puts the magnetic metals Cr, Fe and Co too low in energy beside many of their compounds, so one that has been made can seem unstable, most of all where that element is among its competing phases.", "r²SCAN can give a metal moments that are too large, or that the real one lacks, and can choose the wrong order."], "caution": "The crystal's structure or ground state is in some doubt; see the notes after the results.", "structure": {"cell": {"a": 4.081, "c": 18.394}, "sites": [["V", "6c", 0, 0, 0.2871], ["V", "6c", 0, 0, 0.4288], ["Cr", "3a", 0, 0, 0], ["Cr", "6c", 0, 0, 0.1422]], "relaxed_in": "r²SCAN", "starting_structure": "a calculated one from the Alexandria database"}, "values": {"unscreened_plasma_energy_of_free_electrons_eV": 4.62, "least_unscreened_plasma_energy_over_polarisations_eV": 4.4, "polarisation_of_plasmon_and_onset": "along c", "lowest_plasmon_eV": 10.3, "interband_onset_eV": null, "reflectance_percent": {"450 nm": 56, "550 nm": 59, "633 nm": 61, "650 nm": 61}, "permittivity_at_633_nm": {"ε1": -0.16, "ε2": 32}, "dip_in_reflectance": {"wavelength_nm": 440, "reflectance_percent": 56}, "interband_ε2": {"0.5 eV": 99, "0.75 eV": 39, "1 eV": 43, "1.25 eV": 37, "1.5 eV": 32, "2 eV": 31, "3 eV": 26, "5 eV": 9.3}, "plasmonic_quality_−ε1/ε2_at_633_nm": 0.01, "colour_CIELAB": {"L*": 81, "a*": 0, "b*": 2, "C*": 2}, "sunlight_absorbed_by_an_opaque_piece_percent": 37, "daylight_through_a_10_nm_film_percent": 14, "width_of_hyperbolic_range_eV": 0.0, "absorption_of_a_small_sphere_in_water_um2_per_um3": {"400 to 700 nm": 9.4, "700 to 1350 nm": 3.9}, "mean_interband_ε2_from_800_to_2500_nm": 44}, "ground_state": {"method": "r²SCAN", "program": "dft", "energy_above_hull_meV_per_atom": 56, "magnetic_order": "antiferromagnetic"}, "notes_on_the_results": {"notes": ["The free electrons' plasma energy is 4.62 eV (4.4 across c and 5.0 along c). The plasmon is given for light polarised along c, where the crystal conducts best. That polarisation's ε₁ first rises through zero at 0.89 eV, but with an ε₂ of 35 that is too damped to count as a plasmon. The lowest zero that is sharp, or has little loss, is the plasmon at 10.30 eV.", "Up to 8 eV, the mean ε₂ of the transitions between bands has a local peak of 5.5 at 7.4 eV. For light polarised along c, the ε₂ of the transitions between bands is already over 1 at 0.3 eV, the lowest energy that is looked at, so no onset is given. A clear window, in which it stays under 1 just above the plasmon, is looked for only where the plasmon lies under 5 eV.", "At 633 nm, by axis, ε is −0.68 + 34i across c and 0.88 + 29i along c. Depending on the polarisation, it reflects 62% across c and 59% along c, a contrast of 3 points.", "The absorption of a small sphere of it in water has no strong, clear peak between 0.5 and 5 eV, but rises to 33 μm² per μm³ by 5 eV. The sphere's plasmon needs ε₁ near −3.5 and a small ε₂.", "From 2.57 eV to 3.09 eV, ε₁ is negative for one polarisation and positive for another, and that is the widest of several such stretches. But to count as hyperbolic it has to be larger in size than ε₂ in both, and no such range is 0.05 eV wide. Within that stretch it comes nearest at 2.73 eV, where ε is 1.5 + 24i across c and −1.4 + 23i along c.", "The remaining notes are on the crystal's structure and ground state.", "Another structure of this formula, one from Alexandria in space group Cm, lies 13 meV per atom below the crystal."]}, "run_times": {"this_property": ["r²SCAN single point with independent-particle optics (7 atoms, 1,323 k-points, 112 bands, k·p interpolation between the k-points, spin-polarised): 90 s on 16 vCPUs (AMD EPYC)."]}}